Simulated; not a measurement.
{"formula": "Na3Y3HfS8", "space_group": "R-3m", "property": "band gap under pressure", "method": {"name": "r²SCAN, from cells of slightly less and more volume with the shape and atoms relaxed, at 0 K", "program": "dft", "known_error": "In our tests of r²SCAN on nine mostly stiff crystals without moments, the gap's dE/d ln V was on average 1.0 eV from the measured one and its dE/dP 7 meV per GPa, though a soft crystal's error per GPa can be many times that."}, "notes": ["The slopes leave out spin–orbit coupling, which can change them.", "The remaining notes are on the crystal's structure and ground state.", "The gap in r²SCAN is typically 20 to 30% too narrow, by our tests."], "structure": {"cell": {"a": 7.833, "c": 19.996}, "sites": [["Na", "9d", 0.5, 0, 0.5], ["Y", "9e", 0.5, 0, 0], ["Hf", "3a", 0, 0, 0], ["S", "6c", 0, 0, 0.2572], ["S", "18h", 0.157, 0.843, 0.0725]], "relaxed_in": "r²SCAN", "starting_structure": "a calculated one from the Alexandria database"}, "values": {"gap_slope_with_pressure_meV_per_GPa": -39.0, "gap_slope_with_log_volume_eV": 1.62, "least_direct_gap_slope_with_log_volume_eV": 1.62, "hydrostatic_bulk_modulus_GPa": 41.4}, "ground_state": {"method": "r²SCAN", "program": "dft", "energy_above_hull_meV_per_atom": 0, "band_gap_eV": 2.35, "band_gap_with_spin_orbit_eV": 2.3, "magnetic_order": "none"}, "notes_on_the_results": {"notes": ["With 2% less and more volume (steps of 0.02 in ln V), and the shape and atoms relaxed, the pressure changes by +0.86 and −0.79 GPa, which is a bulk modulus of 41.4 GPa. Each 1% of volume changes a by 0.21% and c by 0.58%.", "The r²SCAN gap changes by −33 meV when squeezed and by +31 meV when stretched, so dE/d ln V is 1.62 eV and dE/dP is −39.0 meV per GPa.", "The gap stays direct, so the least direct gap has nearly the same slope."]}, "run_times": {"this_property": ["r²SCAN relaxation in a fixed cell, 5 runs (15 atoms, 5×5×5 k-mesh): from 4 s (1 step) to 23 s (4 steps) on 16 vCPUs, summing to 57 s.", "r²SCAN single point with band energies, 3 runs (15 atoms, 3×3×3 k-mesh, bands at 13 k-points): 9 to 10 s each on 4 vCPUs (Intel Xeon), summing to 28 s.", "Together these used 17 vCPU-minutes."]}}